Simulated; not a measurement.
{"property": "hyperfine couplings of a paramagnetic defect, as ESR and ENDOR would see them", "host": "wurtzite GaN", "formula": "GaN", "defect": "Li on a site of Ga next to Mn on a site of Ga", "symbol": "Li_Ga–Mn_Ga", "charge": -2, "spin_S": "2", "method": "Every coupling is calculated by DFT, and not measured, in the plane-wave PAW program VASP 6.6.1 (a patched build), with the tensors as in Szász, Hornos, Marsman and Gali (Phys. Rev. B 88, 075202). Each is under its method's name: the screened hybrid HSE06; DD-PBE0, an unscreened hybrid with a share of 1/ε∞ = 0.184 of exact exchange (with ε∞ from r²SCAN in our DFT code); the meta-GGA r²SCAN; or the GGA PBEsol. With less exact exchange a trapped carrier tends to spread further. The cell has 156 sites, on r²SCAN's lattice from our DFT code, with the Γ point alone, a cutoff of 435 eV and the PAW files Ga_d_GW, Li_sv_GW, Mn_pv and N. The starting structure and the spin came from an earlier search over sites, shapes and spins, in r²SCAN and HSE06 in our DFT code. HSE06 relaxed it at that spin, aiming at forces under 0.05 eV/Å. Each method was then made self-consistent at that one structure and spin, from HSE06's orbitals. To show the one k-point's error, which is probably smaller in the hybrids, PBEsol was also run on a 2×2×2 Monkhorst–Pack mesh. The contact term includes VASP's perturbative term for the core's polarisation at Mn and N, which VASP finds with a GGA's potential in every method. It leaves out the frozen core's polarisation at Ga. No zero-field splitting is given, since this method can't give one for spins on heavier atoms or on separate anions. The calculation is scalar-relativistic, with no spin–orbit coupling, and so has no g shift and no orbital term. It has no vibrations either. Nuclear spins, moments and abundances are from EasySpin's table, after Stone (IAEA INDC(NDS)-0658 and 0650).", "lab_check": "For transition-metal guests' own nuclei, the method missed its check against 28 measured couplings: HSE06's median error in a coupling's size was 39%, with 8 within 30%. DD-PBE0's was 39%, r²SCAN's 51% and PBEsol's 48%. Even the 16 d³ and d⁵ ions of V to Fe, which have little orbital moment, were all too small in size in HSE06, by 30 to 57%. The 5 d⁷ and d⁸ ions of Co, Ni and Cu, whose orbital term is left out, were all too large, by 15 to 216%. For nuclei other than transition-metal guests' own, the method passed its check against 73 measured couplings of 45 centres: HSE06's median error in a coupling's size was 7%, with 65 within 30%. DD-PBE0's was 7%, r²SCAN's 10% and PBEsol's 19%. HSE06's median error in 16 measured quadrupole couplings' sizes was 8%, and 58 of 71 centres had the point group of their source's model. Signs weren't checked, and many of the measured values were read from abstracts or from others' tables. Another 8 measured centres have no finished calculation.", "known_error": "In tests in HSE06 on a few centres, the largest coupling of the atom with the most spin changed by up to 7% in a cell twice as large (5 centres, in SiC, AlN, Si₃N₄ and HfO₂), by up to 3% with a higher cutoff and finer grids (9 centres), and by under 1% when relaxed further (10). In the first two of those tests, weaker couplings changed by up to 11% and 6%. All of those were at the Γ point. For five more centres in smaller cells of InGaZnO₄, In₂O₃ and ZnO, three of them at a mean-value point, the higher cutoff and finer grids changed none by over 4%. In narrower gaps the spin reaches further, and the errors are larger: for Se⁺ in Si, in PBEsol, 512 sites on a mesh changed the nearest Si's coupling by about 20%, and a weaker one by over a factor of two. Each PAW file was tested on a few small radicals or free ions, against all-electron X2C in PySCF in the same functional, with the coupling's operator by our own code. Each isotope below has VASP's error in a for the worst test with s-like spin, and for the worst with pure p or d spin, whose a comes from polarisation alone, where there was such a test. Those errors are percentages of the all-electron HSE06 value, and a positive one lies on the side away from zero. With p or d spin, much of r²SCAN's and PBEsol's difference from HSE06 in a is this error in the core's treatment, so b and the atoms' spins compare the functionals more fairly. The field gradients weren't tested in that way. Quadrupole couplings of B, Zn, Ga, Ge and In may be somewhat off. Searching 61 defects again, with three times the random moves, found a lower state at 7 of their 183 stable charges (4%).", "definitions": "Couplings are for H = S·A·I, with the state's whole spin S, and include the sign of the isotope's magnetic moment. The isotropic part a is the contact term. The axial part b is half of the dipolar principal value of largest size, so an axial tensor has a + 2b along its axis and a − b across it. At g = 2, 28.0 MHz splits a line by 1 mT. Vzz is the electric field gradient's principal value of largest size, and η is |Vxx − Vyy|/|Vzz|. In the methods other than HSE06, b and Vzz are from the principal values whose axes lie nearest to HSE06's. An atom's spin is the net spin, in electrons, of all the space that is nearer to it than to any other atom, so a vacancy's is shared among its neighbours. The parts by angular momentum are those within its PAW sphere, which misses much of a diffuse orbital and can take in some of a neighbour's. Places are in Å from the defect's middle. They and the axes are in the Cartesian frame of the primitive cell below. A small v is a vacancy.", "notes": ["Spin lies in the d shell of Mn. Except in high-spin d⁵ and octahedral d³, the missing orbital term can change its couplings by up to a factor of three, or even their sign.", "The quadrupole coupling of Li may be somewhat too large. "], "structure_in_HSE06": {"in_words": "One Mn lies on a 4-fold site of Ga, with 4 N at 1.85 to 2.04 Å. One Li lies on a 4-fold site of Ga, with 4 N at 2.02 to 2.16 Å. Those two atoms are 3.07 Å apart.", "atoms_as_element_x_y_z_spin": ["Mn 0.77 -0.45 -1.25 3.88", "Li -0.77 0.44 1.25 0.00", "N 1.01 -0.58 0.58 -0.12", "N -0.81 0.47 -2.02 0.05", "N -2.42 -0.52 0.59 0.00", "N -0.75 2.36 0.59 0.00", "N 2.45 0.48 -1.95 0.03", "N 0.81 -2.36 -1.95 0.03", "N -0.75 0.43 3.29 -0.01"]}, "spin_on_all_atoms_by_element": {"HSE06": {"Ga": 0.11, "Li": 0.0, "Mn": 3.88, "N": 0.02}, "DD-PBE0": {"Ga": 0.12, "Li": 0.0, "Mn": 3.81, "N": 0.08}, "r²SCAN": {"Ga": 0.13, "Li": 0.0, "Mn": 3.75, "N": 0.12}, "PBEsol": {"Ga": 0.16, "Li": 0.0, "Mn": 3.57, "N": 0.27}, "PBEsol on the mesh": {"Ga": 0.16, "Li": 0.0, "Mn": 3.56, "N": 0.27}}, "isotopes": {"⁵⁵Mn": {"I": "5/2", "γ/2π_MHz/T": 10.529, "Q_barn": 0.33, "natural_abundance_percent": 100.0, "tests_on_radicals": {"with pure d spin": {"all_electron_a_in_HSE06_MHz": -291, "VASP's_error_percent": {"HSE06": -9, "r²SCAN": 13, "PBEsol": 0}}}}, "⁷Li": {"I": "3/2", "γ/2π_MHz/T": 16.548, "Q_barn": -0.04, "natural_abundance_percent": 92.41, "tests_on_radicals": {"with s-like spin": {"all_electron_a_in_HSE06_MHz": 385, "VASP's_error_percent": {"HSE06": -5, "r²SCAN": -7, "PBEsol": -4}}}}, "⁶⁹Ga": {"I": "3/2", "γ/2π_MHz/T": 10.248, "Q_barn": 0.171, "natural_abundance_percent": 60.108, "tests_on_radicals": {"with s-like spin": {"all_electron_a_in_HSE06_MHz": 1783, "VASP's_error_percent": {"HSE06": -1, "r²SCAN": -3, "PBEsol": 0}}, "with pure p spin": {"all_electron_a_in_HSE06_MHz": -310, "VASP's_error_percent": {"HSE06": 22, "r²SCAN": 31, "PBEsol": 5}}, "VASP's_error_in_b_in_HSE06_percent": -2}}, "¹⁴N": {"I": "1", "γ/2π_MHz/T": 3.078, "Q_barn": 0.02044, "natural_abundance_percent": 99.632, "tests_on_radicals": {"with s-like spin": {"all_electron_a_in_HSE06_MHz": 127, "VASP's_error_percent": {"HSE06": 2, "r²SCAN": 13, "PBEsol": 5}}, "with pure p spin": {"all_electron_a_in_HSE06_MHz": 26.2, "VASP's_error_percent": {"HSE06": 6, "r²SCAN": 67, "PBEsol": 22}}, "VASP's_error_in_b_in_HSE06_percent": 3}}}, "about_the_shells": "No symmetry was imposed on the runs. The approximate point group has those of the crystal's operations that keep the nearby atoms within 0.07 Å (0.2 Å in a flexible network, if its bonds match), and the main spins and their couplings within 15%, in HSE06 or on a mesh if one was run. Spins and tensors are averaged over it, since the supercell and its k-point often have less symmetry than the defect. Where they split like nuclei by more than that, the group found is too low. A shell is the nuclei of one element that lie about as far from the defect's middle and whose principal values match within about 5% of the largest, by symmetry or by chance. Its values are their mean, and its place, neighbours and axis are those of one of them. Only the defect's own atoms, those with the most spin and the most strongly coupled are given, and none that lies nearly as close to the defect's image in the next cell. The values are for one frozen structure, whose spin can be gathered on fewer atoms than ESR finds. A real centre that hops or tunnels between like distortions shows their average, and one on another of the host's sites may differ.", "approximate_point_group": "Cs", "shells": [{"nucleus": "⁵⁵Mn", "count": 1, "role": "the defect's own and the one with the most spin in HSE06", "place_Å": "0.77 -0.44 -1.25", "neighbours": "4 N at 1.85 to 2.04 Å", "spin_on_each_atom": {"HSE06": 3.878, "DD-PBE0": 3.807, "r²SCAN": 3.75, "PBEsol": 3.569, "PBEsol on the mesh": 3.565}, "spin_in_its_sphere_in_HSE06": {"s": 0.023, "p": 0.059, "d": 3.697}, "isotropic_a_MHz": {"HSE06": -111, "DD-PBE0": -106, "r²SCAN": -78.3, "PBEsol": -87.0, "PBEsol on the mesh": -87.0}, "core's_part_of_a_in_HSE06_MHz": -239, "axial_b_MHz": {"HSE06": -20.7, "DD-PBE0": -20.6, "r²SCAN": -20.0, "PBEsol": -19.6, "PBEsol on the mesh": -19.7}, "principal_values_in_HSE06_MHz": [-152, -96.2, -84.2], "axis_of_b_in_HSE06": "0.42 -0.25 0.87", "quadrupole_coupling_eQVzz/h_MHz": {"HSE06": -19.3, "DD-PBE0": -16.9, "r²SCAN": -13.0, "PBEsol": -4.25, "PBEsol on the mesh": -4.33}, "η_in_HSE06": 0.08}, {"nucleus": "⁷Li", "count": 1, "role": "the defect's own", "place_Å": "-0.77 0.44 1.25", "from_the_nearest_atom_with_the_most_spin_Å": 3.07, "neighbours": "4 N at 2.02 to 2.16 Å", "spin_on_each_atom": {"HSE06": -0.002, "DD-PBE0": -0.001, "r²SCAN": 0.0, "PBEsol": 0.001, "PBEsol on the mesh": 0.001}, "isotropic_a_MHz": {"HSE06": 0.08, "DD-PBE0": 0.1, "PBEsol": 0.19, "PBEsol on the mesh": 0.18}, "axial_b_MHz": {"HSE06": 1.03, "DD-PBE0": 1.02, "r²SCAN": 1.01, "PBEsol": 0.98, "PBEsol on the mesh": 0.98}, "principal_values_in_HSE06_MHz": [2.14, -1.08, -0.83], "axis_of_b_in_HSE06": "-0.46 0.26 0.85", "quadrupole_coupling_eQVzz/h_MHz": {"HSE06": -0.1, "DD-PBE0": -0.09, "r²SCAN": -0.1, "PBEsol": -0.1, "PBEsol on the mesh": -0.1}}, {"nucleus": "⁶⁹Ga", "count": 2, "place_Å": "2.45 0.43 1.27", "from_the_nearest_atom_with_the_most_spin_Å": 3.15, "neighbours": "4 N at 1.89 to 1.96 Å", "spin_on_each_atom": {"HSE06": 0.015, "DD-PBE0": 0.016, "r²SCAN": 0.018, "PBEsol": 0.021, "PBEsol on the mesh": 0.021}, "spin_in_its_sphere_in_HSE06": {"s": 0.007, "p": 0.012}, "isotropic_a_MHz": {"HSE06": 33.4, "DD-PBE0": 34.5, "r²SCAN": 39.5, "PBEsol": 40.8, "PBEsol on the mesh": 41.2}, "axial_b_MHz": {"HSE06": 1.72, "DD-PBE0": 1.79, "r²SCAN": 1.88, "PBEsol": 2.03, "PBEsol on the mesh": 2.01}, "principal_values_in_HSE06_MHz": [36.9, 32.2, 31.2], "axis_of_b_in_HSE06": "0.74 0.59 0.33", "quadrupole_coupling_eQVzz/h_MHz": {"HSE06": -15.7, "DD-PBE0": -15.5, "r²SCAN": -15.2, "PBEsol": -14.4, "PBEsol on the mesh": -14.4}, "η_in_HSE06": 0.09}, {"nucleus": "⁶⁹Ga", "count": 2, "place_Å": "4.00 -0.47 -1.31", "from_the_nearest_atom_with_the_most_spin_Å": 3.23, "neighbours": "4 N at 1.93 to 1.96 Å", "spin_on_each_atom": {"HSE06": 0.008, "DD-PBE0": 0.008, "r²SCAN": 0.009, "PBEsol": 0.011, "PBEsol on the mesh": 0.011}, "spin_in_its_sphere_in_HSE06": {"s": 0.003, "p": 0.003, "d": 0.002}, "isotropic_a_MHz": {"HSE06": 12.4, "DD-PBE0": 13.2, "r²SCAN": 15.0, "PBEsol": 16.7, "PBEsol on the mesh": 16.9}, "axial_b_MHz": {"HSE06": 0.72, "DD-PBE0": 0.73, "r²SCAN": 0.71, "PBEsol": 0.76, "PBEsol on the mesh": 0.75}, "principal_values_in_HSE06_MHz": [13.9, 12.1, 11.3], "axis_of_b_in_HSE06": "0.91 -0.36 0.21", "quadrupole_coupling_eQVzz/h_MHz": {"HSE06": -7.28, "DD-PBE0": -7.1, "r²SCAN": -6.86, "PBEsol": -6.41, "PBEsol on the mesh": -6.4}, "η_in_HSE06": 0.34}, {"nucleus": "⁶⁹Ga", "count": 1, "place_Å": "-0.77 0.45 -3.93", "from_the_nearest_atom_with_the_most_spin_Å": 3.22, "neighbours": "4 N at 1.91 to 1.95 Å", "spin_on_each_atom": {"HSE06": 0.009, "DD-PBE0": 0.009, "r²SCAN": 0.01, "PBEsol": 0.012, "PBEsol on the mesh": 0.013}, "spin_in_its_sphere_in_HSE06": {"s": 0.003, "p": 0.003, "d": 0.002}, "isotropic_a_MHz": {"HSE06": 12.2, "DD-PBE0": 13.2, "r²SCAN": 15.2, "PBEsol": 17.3, "PBEsol on the mesh": 18.5}, "axial_b_MHz": {"HSE06": 0.77, "DD-PBE0": 0.81, "r²SCAN": 0.85, "PBEsol": 0.96, "PBEsol on the mesh": 0.95}, "principal_values_in_HSE06_MHz": [13.8, 11.9, 11.0], "axis_of_b_in_HSE06": "-0.05 0.03 1.00", "quadrupole_coupling_eQVzz/h_MHz": {"HSE06": -8.12, "DD-PBE0": -7.94, "r²SCAN": -7.55, "PBEsol": -7.4, "PBEsol on the mesh": -7.2}, "η_in_HSE06": 0.18}, {"nucleus": "⁶⁹Ga", "count": 2, "place_Å": "2.43 2.29 -1.32", "from_the_nearest_atom_with_the_most_spin_Å": 3.2, "neighbours": "4 N at 1.92 to 1.96 Å", "spin_on_each_atom": {"HSE06": 0.01, "DD-PBE0": 0.011, "r²SCAN": 0.012, "PBEsol": 0.015, "PBEsol on the mesh": 0.015}, "spin_in_its_sphere_in_HSE06": {"s": 0.002, "p": 0.004, "d": 0.003}, "isotropic_a_MHz": {"HSE06": 10.9, "DD-PBE0": 11.6, "r²SCAN": 13.1, "PBEsol": 14.9, "PBEsol on the mesh": 16.3}, "axial_b_MHz": {"HSE06": 0.76, "DD-PBE0": 0.78, "r²SCAN": 0.77, "PBEsol": 0.84, "PBEsol on the mesh": 0.83}, "principal_values_in_HSE06_MHz": [12.4, 10.6, 9.56], "axis_of_b_in_HSE06": "0.11 0.95 0.28", "quadrupole_coupling_eQVzz/h_MHz": {"HSE06": -6.31, "DD-PBE0": -6.17, "r²SCAN": -5.97, "PBEsol": -5.6, "PBEsol on the mesh": -5.6}, "η_in_HSE06": 0.57}, {"nucleus": "⁶⁹Ga", "count": 2, "place_Å": "-0.76 2.28 -1.30", "from_the_nearest_atom_with_the_most_spin_Å": 3.13, "neighbours": "4 N at 1.89 to 1.97 Å", "spin_on_each_atom": {"HSE06": 0.007, "DD-PBE0": 0.007, "r²SCAN": 0.008, "PBEsol": 0.01, "PBEsol on the mesh": 0.01}, "spin_in_its_sphere_in_HSE06": {"s": 0.002, "p": 0.003, "d": 0.001}, "isotropic_a_MHz": {"HSE06": 10.7, "DD-PBE0": 11.4, "r²SCAN": 13.1, "PBEsol": 14.6, "PBEsol on the mesh": 14.8}, "axial_b_MHz": {"HSE06": 0.76, "DD-PBE0": 0.78, "r²SCAN": 0.76, "PBEsol": 0.86, "PBEsol on the mesh": 0.85}, "principal_values_in_HSE06_MHz": [12.2, 10.3, 9.57], "axis_of_b_in_HSE06": "-0.31 0.91 0.26", "quadrupole_coupling_eQVzz/h_MHz": {"HSE06": -21.5, "DD-PBE0": -21.3, "r²SCAN": -20.8, "PBEsol": -20.6, "PBEsol on the mesh": -20.5}, "η_in_HSE06": 0.22}, {"nucleus": "¹⁴N", "count": 1, "place_Å": "1.01 -0.58 0.58", "from_the_nearest_atom_with_the_most_spin_Å": 1.85, "neighbours": "1 Mn at 1.85 Å, 2 Ga at 1.89 Å and 1 Li at 2.16 Å", "spin_on_each_atom": {"HSE06": -0.123, "DD-PBE0": -0.089, "r²SCAN": -0.069, "PBEsol": 0.0, "PBEsol on the mesh": -0.002}, "spin_in_its_sphere_in_HSE06": {"s": -0.003, "p": -0.114}, "isotropic_a_MHz": {"HSE06": -0.12, "DD-PBE0": 0.47, "r²SCAN": 0.89, "PBEsol": 1.68, "PBEsol on the mesh": 1.7}, "core's_part_of_a_in_HSE06_MHz": 2.02, "axial_b_MHz": {"HSE06": -2.96, "DD-PBE0": -2.66, "r²SCAN": -2.52, "PBEsol": -1.91, "PBEsol on the mesh": -1.89}, "principal_values_in_HSE06_MHz": [-6.04, 3.52, 2.15], "axis_of_b_in_HSE06": "-0.54 0.31 0.78", "quadrupole_coupling_eQVzz/h_MHz": {"HSE06": -1.61, "DD-PBE0": -1.5, "r²SCAN": -1.41, "PBEsol": -1.18, "PBEsol on the mesh": -1.18}, "η_in_HSE06": 0.54}], "agreement_between_methods": {"about": "Each is against HSE06. The overlap is 1 − Σ|s − s′|/Σ(|s| + |s′|) over all atoms, and is 1 where their spins are the same. The counts and the mean are over the shells above that have a principal value of 5 MHz or more in HSE06, and the mean is of the changes' sizes, in the principal value whose axis lies nearest to that of HSE06's largest.", "DD-PBE0": {"overlap_of_the_atoms'_spins": 0.98, "shells_with_the_same_sign_of_a": "6 of 7", "same_strongest_shell": true, "mean_change_in_the_largest_principal_value_percent": 7}, "r²SCAN": {"overlap_of_the_atoms'_spins": 0.97, "shells_with_the_same_sign_of_a": "6 of 7", "same_strongest_shell": true, "mean_change_in_the_largest_principal_value_percent": 21}, "PBEsol": {"overlap_of_the_atoms'_spins": 0.93, "shells_with_the_same_sign_of_a": "6 of 7", "same_strongest_shell": true, "mean_change_in_the_largest_principal_value_percent": 35}}, "host_crystal": {"space_group": "P6_3mc", "primitive_cell_Å": ["3.1839 0.0000 0.0000", "-1.5920 2.7574 0.0000", "0.0000 0.0000 5.1846"], "supercell_matrix": [[3, -1, 1], [-2, -3, 2], [1, -2, -2]], "nearest_image_Å": 12.6}, "run_times": ["a rough start in PBEsol or PBEsol+U, an HSE06 relaxation, and the couplings in HSE06 and then in the three other methods, and in PBEsol on a mesh, in VASP (156 atoms): 6,328 s on 32 vCPUs (Intel Xeon)."]}